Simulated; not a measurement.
{"formula": "YPt", "space_group": "Pnma", "property": "cell", "units": {"volume": "Å³ per atom", "a": "Å", "b": "Å", "c": "Å"}, "notes": ["A calculated cell leaves out zero-point and thermal expansion, unless its method names them.", "The starting structure is a calculated one from the Materials Project, with 8 atoms in the primitive cell.", "A method without structure_from relaxed the crystal itself. Its time sums all of its runs on this crystal, with any search of magnetic orders. A method with structure_from starts from that ground state, whose runs its time leaves out, and so does one with relaxed_again_from, which then relaxes the crystal by its own method. Runs on elements and free atoms, which many crystals share, are mostly left out too. Machines differ, so like runs' times can differ severalfold. K-points are counted before symmetry."], "calculated": {"learned potentials": [{"method": "MACE-MPA-0 (a learned potential that was trained on PBE), at its own relaxed structure and not DFT's", "program": "UPET 0.3.1; MACE 0.3.16; ASE 3.30", "calculation": "a look by learned potentials", "values": {"volume": 22.45}, "vCPU_hours": 0.24, "longest_run": "The learned potentials MACE-MPA-0, PET-MAD, PET-OMat and PET-OMATPES, relaxation in each (36 atoms): 47 s on 4 vCPUs (AMD EPYC)", "time_is_shared_with": ["PET-MAD", "PET-OMATPES", "PET-OMat"]}, {"method": "PET-MAD (a learned potential that was trained on r²SCAN), at its own relaxed structure and not DFT's", "program": "UPET 0.3.1; MACE 0.3.16; ASE 3.30", "calculation": "a look by learned potentials", "values": {"volume": 22.04}, "vCPU_hours": 0.24, "longest_run": "The learned potentials MACE-MPA-0, PET-MAD, PET-OMat and PET-OMATPES, relaxation in each (36 atoms): 47 s on 4 vCPUs (AMD EPYC)", "time_is_shared_with": ["PET-OMATPES", "PET-OMat", "MACE-MPA-0"]}, {"method": "PET-OMat (a learned potential that was trained on PBE), at its own relaxed structure and not DFT's", "program": "UPET 0.3.1; MACE 0.3.16; ASE 3.30", "calculation": "a look by learned potentials", "values": {"volume": 22.34}, "vCPU_hours": 0.24, "longest_run": "The learned potentials MACE-MPA-0, PET-MAD, PET-OMat and PET-OMATPES, relaxation in each (36 atoms): 47 s on 4 vCPUs (AMD EPYC)", "time_is_shared_with": ["PET-MAD", "PET-OMATPES", "MACE-MPA-0"]}, {"method": "PET-OMATPES (a learned potential that was trained on r²SCAN), at its own relaxed structure and not DFT's", "program": "UPET 0.3.1; MACE 0.3.16; ASE 3.30", "calculation": "a look by learned potentials", "values": {"volume": 22.08}, "vCPU_hours": 0.24, "longest_run": "The learned potentials MACE-MPA-0, PET-MAD, PET-OMat and PET-OMATPES, relaxation in each (36 atoms): 47 s on 4 vCPUs (AMD EPYC)", "time_is_shared_with": ["PET-MAD", "PET-OMat", "MACE-MPA-0"]}], "the local density approximation": [{"method": "LDA", "program": "our DFT code", "values": {"volume": 20.85, "a": 6.88, "b": 4.443, "c": 5.455}, "vCPU_hours": 0.19, "longest_run": "Our DFT code, LDA single point with band energies (8 atoms, 240 k-points, bands at 246 k-points): 12 s on 4 vCPUs (AMD EPYC)"}], "GGAs": [{"method": "BLYP", "program": "our DFT code", "values": {"volume": 23.39, "a": 7.254, "b": 4.546, "c": 5.674}, "vCPU_hours": 0.068, "longest_run": "Our DFT code, BLYP single point with band energies (8 atoms, 240 k-points, bands at 220 k-points): 15 s on 4 vCPUs (AMD EPYC)"}, {"method": "PBE", "program": "VASP 6.6.1", "values": {"volume": 22.34, "a": 7.065, "b": 4.529, "c": 5.585}}, {"method": "PBE", "program": "our DFT code", "values": {"volume": 22.36, "a": 7.078, "b": 4.524, "c": 5.586}, "vCPU_hours": 0.066, "longest_run": "Our DFT code, PBE single point with band energies (8 atoms, 240 k-points, bands at 230 k-points): 14 s on 4 vCPUs (AMD EPYC)"}, {"method": "PBEsol", "program": "our DFT code", "values": {"volume": 21.42, "a": 6.956, "b": 4.476, "c": 5.505}, "vCPU_hours": 0.067, "longest_run": "Our DFT code, PBEsol single point with band energies (8 atoms, 240 k-points, bands at 240 k-points): 13 s on 4 vCPUs (AMD EPYC)"}, {"method": "PBEsol", "program": "VASP 6.6.1", "values": {"volume": 21.41, "a": 6.955, "b": 4.476, "c": 5.502}}, {"method": "revPBE", "program": "our DFT code", "values": {"volume": 22.76, "a": 7.131, "b": 4.545, "c": 5.619}, "vCPU_hours": 0.35, "longest_run": "Our DFT code, revPBE single point (16 atoms, 96 k-points, spin-polarised, light settings): 39 s on 16 vCPUs (Intel Xeon)"}, {"method": "RPBE", "program": "our DFT code", "values": {"volume": 22.92, "a": 7.152, "b": 4.552, "c": 5.633}, "vCPU_hours": 0.23, "longest_run": "Our DFT code, RPBE single point (16 atoms, 96 k-points, spin-polarised, light settings): 16 s on 16 vCPUs (AMD EPYC)"}], "GGAs with dispersion forces": [{"method": "BEEF-vdW", "program": "VASP 6.6.1", "values": {"volume": 22.63, "a": 7.062, "b": 4.571, "c": 5.609}}, {"method": "optB86b-vdW", "program": "VASP 6.6.1", "values": {"volume": 21.8, "a": 6.99, "b": 4.5, "c": 5.545}}, {"method": "PBE+D3", "program": "our DFT code", "values": {"volume": 21.53, "a": 6.935, "b": 4.499, "c": 5.52}, "vCPU_hours": 0.064, "longest_run": "Our DFT code, PBE+D3 single point with band energies (8 atoms, 240 k-points, bands at 240 k-points): 14 s on 4 vCPUs (AMD EPYC)"}, {"method": "rev-vdW-DF2", "program": "VASP 6.6.1", "values": {"volume": 21.86, "a": 7.002, "b": 4.502, "c": 5.548}}, {"method": "revPBE+D3", "program": "our DFT code", "values": {"volume": 21.22, "a": 6.868, "b": 4.494, "c": 5.499}, "vCPU_hours": 0.18, "longest_run": "Our DFT code, revPBE+D3 single point (8 atoms, 200 k-points, spin-polarised, light settings): 11 s on 4 vCPUs (AMD EPYC)"}, {"method": "rVV10", "program": "VASP 6.6.1", "values": {"volume": 22.82, "a": 7.106, "b": 4.558, "c": 5.636}}, {"method": "vdW-DF-cx", "program": "VASP 6.6.1", "values": {"volume": 21.5, "a": 6.944, "b": 4.481, "c": 5.528}}, {"method": "vdW-DF2", "program": "VASP 6.6.1", "values": {"volume": 24.06, "a": 7.324, "b": 4.578, "c": 5.742}}, {"method": "vdW-DF3-opt2", "program": "VASP 6.6.1", "values": {"volume": 21.78, "a": 6.993, "b": 4.495, "c": 5.544}}], "meta-GGAs": [{"method": "LAK", "program": "VASP 6.6.1", "values": {"volume": 23.05, "a": 7.17, "b": 4.56, "c": 5.64}}, {"method": "MS2", "program": "VASP 6.6.1", "values": {"volume": 21.79, "a": 7.034, "b": 4.473, "c": 5.542}}, {"method": "revTPSS", "program": "VASP 6.6.1", "values": {"volume": 21.69, "a": 6.959, "b": 4.505, "c": 5.535}}, {"method": "r²SCAN", "program": "our DFT code", "values": {"volume": 22.06, "a": 7.079, "b": 4.489, "c": 5.555}, "vCPU_hours": 0.44, "H100_GPU_hours": 0.00074, "longest_run": "Our DFT code, r²SCAN single point (16 atoms, 96 k-points, spin-polarised, light settings): 44 s on 4 vCPUs (Intel Xeon 6975P-C)"}, {"method": "r²SCAN", "program": "VASP 6.6.1", "values": {"volume": 22.06, "a": 7.068, "b": 4.498, "c": 5.551}}, {"method": "r²SCAN", "program": "ABINIT 10.8.3", "values": {"volume": 22.05, "a": 7.059, "b": 4.504, "c": 5.55}}, {"method": "r²SCAN+D3", "program": "our DFT code", "values": {"volume": 21.7, "a": 7.013, "b": 4.48, "c": 5.524}, "vCPU_hours": 0.58, "longest_run": "Our DFT code, r²SCAN+D3 single point (16 atoms, 96 k-points, spin-polarised, light settings): 42 s on 16 vCPUs (Intel Xeon)"}, {"method": "r²SCAN+D4", "program": "our DFT code", "values": {"volume": 21.86, "a": 7.042, "b": 4.485, "c": 5.537}, "vCPU_hours": 0.33, "longest_run": "Our DFT code, r²SCAN+D4 relaxation (8 atoms, 224 k-points, 6 steps): 19 s on 16 vCPUs (Intel Xeon)"}, {"method": "r²SCAN+rVV10", "program": "our DFT code", "values": {"volume": 21.78, "a": 7.029, "b": 4.481, "c": 5.532}, "vCPU_hours": 0.35, "longest_run": "Our DFT code, r²SCAN+rVV10 relaxation (8 atoms, 224 k-points, 6 steps): 47 s on 4 vCPUs (Intel Xeon Platinum 8259CL)"}, {"method": "SCAN", "program": "VASP 6.6.1", "values": {"volume": 21.79, "a": 7.116, "b": 4.428, "c": 5.532}}], "hybrid functionals": [{"method": "B3LYP", "program": "our DFT code", "values": {"volume": 22.92, "a": 7.14, "b": 4.549, "c": 5.646}, "vCPU_hours": 6.2, "H100_GPU_hours": 0.00074, "longest_run": "Our DFT code, B3LYP relaxation (8 atoms, 90 k-points, 6 steps): 9.3 min on 16 vCPUs (Intel Xeon)"}, {"method": "HSE06", "program": "our DFT code", "values": {"volume": 22.06, "a": 7.016, "b": 4.528, "c": 5.556}, "vCPU_hours": 2.5, "H100_GPU_hours": 0.00074, "longest_run": "Our DFT code, HSE06 relaxation (8 atoms, 90 k-points, 5 steps): 2.9 min on 16 vCPUs (AMD EPYC)"}, {"method": "HSE06", "program": "VASP 6.6.1", "values": {"volume": 22.26, "a": 7.23, "b": 4.378, "c": 5.626}}, {"method": "HSE06+D3", "program": "our DFT code", "values": {"volume": 20.88, "a": 6.795, "b": 4.516, "c": 5.443}, "vCPU_hours": 3.1, "longest_run": "Our DFT code, HSE06+D3 relaxation (8 atoms, 90 k-points, 9 steps): 5.0 min on 16 vCPUs (AMD EPYC)"}, {"method": "HSEsol", "program": "our DFT code", "values": {"volume": 21.44, "a": 6.923, "b": 4.507, "c": 5.496}, "vCPU_hours": 2.9, "H100_GPU_hours": 0.00074, "longest_run": "Our DFT code, HSEsol relaxation (8 atoms, 90 k-points, 7 steps): 3.9 min on 16 vCPUs (AMD EPYC)"}, {"method": "PBE0", "program": "our DFT code", "values": {"volume": 22.08, "a": 6.997, "b": 4.538, "c": 5.562}, "vCPU_hours": 4.1, "H100_GPU_hours": 0.00074, "longest_run": "Our DFT code, PBE0 single point (8 atoms, 90 k-points, spin-polarised): 4.7 min on 16 vCPUs (Intel Xeon)"}, {"method": "r²SCAN0", "program": "our DFT code", "values": {"volume": 21.94, "a": 7.006, "b": 4.521, "c": 5.541}, "vCPU_hours": 4.5, "H100_GPU_hours": 0.00074, "longest_run": "Our DFT code, r²SCAN0 single point (8 atoms, 90 k-points, spin-polarised): 5.0 min on 16 vCPUs (Intel Xeon)"}, {"method": "r²SCANh", "program": "our DFT code", "values": {"volume": 22.0, "a": 7.044, "b": 4.494, "c": 5.56}, "vCPU_hours": 2.6, "H100_GPU_hours": 0.00074, "longest_run": "Our DFT code, r²SCANh relaxation (8 atoms, 90 k-points, 4 steps): 3.3 min on 16 vCPUs (Intel Xeon)"}]}, "without_a_value": [{"methods": ["AM05 in VASP"], "why": "Our set-up doesn't run it."}, {"methods": ["optB88-vdW in VASP"], "why": "Our set-up doesn't run it."}, {"methods": ["r²SCAN-L in VASP"], "why": "Our set-up doesn't run it."}, {"methods": ["OFR2 in VASP"], "why": "Our set-up doesn't run it."}]}